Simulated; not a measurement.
{"series": "Wurtzites with 4 Si on cation sites and 4 C on anion sites, in a cell of 48 formula units, stress-free", "what_changes": "the host", "about": "These values are gathered from the members' own records, and the series may have further members that aren't given here. A pair of members is compared in the methods that have both. The methods disagree on it if two put it in opposite orders, each by more than any stated margin, and it's otherwise too close to tell if one is within that margin. Signs are counted likewise. A percentage is null where the mean size is within the margin. Agreement between methods doesn't show that they're right.", "quantities": [{"quantity": "the rock salt phase's energy over the wurtzite phase's, in meV per formula unit", "methods_and_checks": ["DFT, from structures that the learned potential PET-MAD proposed. Each semilocal functional has its own relaxations, and any other method is a single point on those of r²SCAN+rVV10. Rock salt's cations are always quasi-random. The nearest checks against measurements follow, for r²SCAN+rVV10. The dopant's share past which rock salt is lower than wurtzite, against where it first appears in films: 33% off on 4 values (mark 25%). This missed our marks. It's 49% against 35 to 40% in AlScN, 37% against 58% in ZnMgO, and 19% against 30% in AlCrN."], "members": [{"member": "AlN", "r²SCAN+rVV10": 399.4, "r²SCAN": 440.6, "PBEsol": 293.0, "LDA": 281.8, "HSE06": 385.7}, {"member": "Al0.75Sc0.25N", "r²SCAN+rVV10": 259.7, "r²SCAN": 302.0, "PBEsol": 167.6, "LDA": 150.1, "HSE06": 261.6}, {"member": "Al0.67Sc0.33N", "r²SCAN+rVV10": 198.8, "r²SCAN": 240.9, "PBEsol": 116.1, "LDA": 97.4, "HSE06": 204.1}], "agreement": {"margin": 2.0, "all methods": {"on_each_member's_sign": {"agree": 3, "disagree": 0}, "on_each_pair's_order": {"agree": 3, "disagree": 0}}, "r²SCAN against r²SCAN+rVV10": {"on_each_member's_sign": {"agree": 3, "disagree": 0}, "on_each_pair's_order": {"agree": 3, "disagree": 0}, "mean_difference": 41.9, "mean_absolute_difference_as_percent_of_the_mean_size": 14.6, "mean_absolute_difference_in_changes_between_members_as_percent_of_their_mean_size": 0.5}, "PBEsol against r²SCAN+rVV10": {"on_each_member's_sign": {"agree": 3, "disagree": 0}, "on_each_pair's_order": {"agree": 3, "disagree": 0}, "mean_difference": -93.7, "mean_absolute_difference_as_percent_of_the_mean_size": 32.8, "mean_absolute_difference_in_changes_between_members_as_percent_of_their_mean_size": 11.8}, "LDA against r²SCAN+rVV10": {"on_each_member's_sign": {"agree": 3, "disagree": 0}, "on_each_pair's_order": {"agree": 3, "disagree": 0}, "mean_difference": -110.0, "mean_absolute_difference_as_percent_of_the_mean_size": 38.3, "mean_absolute_difference_in_changes_between_members_as_percent_of_their_mean_size": 8.1}, "HSE06 against r²SCAN+rVV10": {"on_each_member's_sign": {"agree": 3, "disagree": 0}, "on_each_pair's_order": {"agree": 3, "disagree": 0}, "mean_difference": -2.17, "mean_absolute_difference_as_percent_of_the_mean_size": 2.4, "mean_absolute_difference_in_changes_between_members_as_percent_of_their_mean_size": 9.5}}}, {"quantity": "the wurtzite phase's gap, in eV", "methods_and_checks": ["DFT, from structures that the learned potential PET-MAD proposed. Each semilocal functional has its own relaxations, and any other method is a single point on those of r²SCAN+rVV10. The gap counts a defect's level. The nearest checks against measurements follow. The HSE06 gap, against AlScN, AlBN, AlYN and ZnMgO films: 12% off on 13 values (mark 10%); the changes are 39% off; 7 of 8 go the right way. This missed our marks."], "members": [{"member": "AlN", "r²SCAN+rVV10": 4.22, "r²SCAN": 4.23, "PBEsol": 3.56, "LDA": 3.82, "HSE06": 4.92}, {"member": "Al0.75Sc0.25N", "r²SCAN+rVV10": 2.82, "r²SCAN": 2.85, "PBEsol": 2.43, "LDA": 2.39, "HSE06": 3.61}, {"member": "Al0.67Sc0.33N", "r²SCAN+rVV10": 2.3, "r²SCAN": 2.32, "PBEsol": 1.93, "LDA": 1.88, "HSE06": 3.09}], "agreement": {"margin": 0.03, "all methods": {"on_each_member's_sign": {"agree": 3, "disagree": 0}, "on_each_pair's_order": {"agree": 3, "disagree": 0}}, "r²SCAN against r²SCAN+rVV10": {"on_each_member's_sign": {"agree": 3, "disagree": 0}, "on_each_pair's_order": {"agree": 3, "disagree": 0}, "mean_difference": 0.02, "mean_absolute_difference_as_percent_of_the_mean_size": 0.6, "mean_absolute_difference_in_changes_between_members_as_percent_of_their_mean_size": 1.0}, "PBEsol against r²SCAN+rVV10": {"on_each_member's_sign": {"agree": 3, "disagree": 0}, "on_each_pair's_order": {"agree": 3, "disagree": 0}, "mean_difference": -0.473, "mean_absolute_difference_as_percent_of_the_mean_size": 15.2, "mean_absolute_difference_in_changes_between_members_as_percent_of_their_mean_size": 15.1}, "LDA against r²SCAN+rVV10": {"on_each_member's_sign": {"agree": 3, "disagree": 0}, "on_each_pair's_order": {"agree": 3, "disagree": 0}, "mean_difference": -0.417, "mean_absolute_difference_as_percent_of_the_mean_size": 13.4, "mean_absolute_difference_in_changes_between_members_as_percent_of_their_mean_size": 1.6}, "HSE06 against r²SCAN+rVV10": {"on_each_member's_sign": {"agree": 3, "disagree": 0}, "on_each_pair's_order": {"agree": 3, "disagree": 0}, "mean_difference": 0.76, "mean_absolute_difference_as_percent_of_the_mean_size": 24.4, "mean_absolute_difference_in_changes_between_members_as_percent_of_their_mean_size": 4.7}}}, {"quantity": "the barrier to uniform reversal by the layered hexagonal structure, in meV per formula unit", "methods_and_checks": ["DFT, from structures that the learned potential PET-MAD proposed. Each semilocal functional has its own relaxations, and any other method is a single point on those of r²SCAN+rVV10. A barrier is its top over the starting state, so it leaves out the larger climb from any lower structure on the way. Barriers have no measured values. The nearest checks against measurements follow, for r²SCAN+rVV10. The steepest slope of a uniform reversal's energy against its polarisation, in stress-free cells, against alloy films' coercive fields: 4.0 times as large on 9 values (mark 50%). This missed our marks. In clamped AlScN it's 6 times. Films switch by nuclei and moving walls. That slope's relative changes, against those of coercive fields: the changes are 39% off; 12 of 14 go the right way. This met our marks."], "members": [{"member": "AlN", "r²SCAN+rVV10": 273.3, "r²SCAN": 282.6, "PBEsol": 236.0, "LDA": 235.6, "HSE06": 271.0}, {"member": "Al0.75Sc0.25N", "r²SCAN+rVV10": 172.2, "r²SCAN": 181.5, "PBEsol": 133.3, "LDA": 128.7, "HSE06": 170.3}, {"member": "Al0.67Sc0.33N", "r²SCAN+rVV10": 147.3, "r²SCAN": 156.1, "PBEsol": 109.8, "LDA": 104.5, "HSE06": 145.9}], "agreement": {"margin": 2.0, "all methods": {"on_each_member's_sign": {"agree": 3, "disagree": 0}, "on_each_pair's_order": {"agree": 3, "disagree": 0}}, "r²SCAN against r²SCAN+rVV10": {"on_each_member's_sign": {"agree": 3, "disagree": 0}, "on_each_pair's_order": {"agree": 3, "disagree": 0}, "mean_difference": 9.13, "mean_absolute_difference_as_percent_of_the_mean_size": 4.6, "mean_absolute_difference_in_changes_between_members_as_percent_of_their_mean_size": 0.4}, "PBEsol against r²SCAN+rVV10": {"on_each_member's_sign": {"agree": 3, "disagree": 0}, "on_each_pair's_order": {"agree": 3, "disagree": 0}, "mean_difference": -37.9, "mean_absolute_difference_as_percent_of_the_mean_size": 19.2, "mean_absolute_difference_in_changes_between_members_as_percent_of_their_mean_size": 1.3}, "LDA against r²SCAN+rVV10": {"on_each_member's_sign": {"agree": 3, "disagree": 0}, "on_each_pair's_order": {"agree": 3, "disagree": 0}, "mean_difference": -41.3, "mean_absolute_difference_as_percent_of_the_mean_size": 20.9, "mean_absolute_difference_in_changes_between_members_as_percent_of_their_mean_size": 4.6}, "HSE06 against r²SCAN+rVV10": {"on_each_member's_sign": {"agree": 3, "disagree": 0}, "on_each_pair's_order": {"agree": 3, "disagree": 0}, "mean_difference": -1.87, "mean_absolute_difference_as_percent_of_the_mean_size": 0.9, "mean_absolute_difference_in_changes_between_members_as_percent_of_their_mean_size": 0.7}}}, {"quantity": "the barrier on the lowest free path found, in meV per formula unit", "methods_and_checks": ["DFT, from structures that the learned potential PET-MAD proposed. Each semilocal functional has its own relaxations, and any other method is a single point on those of r²SCAN+rVV10. A barrier is its top over the starting state, so it leaves out the larger climb from any lower structure on the way. On a free path the rows of atoms needn't reverse in step, so its barrier depends on the cell's size. The main method is r²SCAN+rVV10. The other methods have only the saddle that is highest in the main one. Barriers have no measured values. The nearest checks against measurements follow, for r²SCAN+rVV10. The steepest slope of a uniform reversal's energy against its polarisation, in stress-free cells, against alloy films' coercive fields: 4.0 times as large on 9 values (mark 50%). This missed our marks. In clamped AlScN it's 6 times. Films switch by nuclei and moving walls. That slope's relative changes, against those of coercive fields: the changes are 39% off; 12 of 14 go the right way. This met our marks."], "members": [{"member": "AlN", "r²SCAN+rVV10": 97.1, "r²SCAN": 93.4, "PBEsol": 95.8, "LDA": 99.1, "HSE06": 95.5}, {"member": "Al0.75Sc0.25N", "r²SCAN+rVV10": 85.4, "r²SCAN": 83.1, "PBEsol": 80.5, "LDA": 82.7, "HSE06": 82.7}, {"member": "Al0.67Sc0.33N", "r²SCAN+rVV10": 63.9, "r²SCAN": 62.0, "PBEsol": 61.7, "LDA": 63.2, "HSE06": 62.3}], "agreement": {"margin": 2.0, "all methods": {"on_each_member's_sign": {"agree": 3, "disagree": 0}, "on_each_pair's_order": {"agree": 3, "disagree": 0}}, "r²SCAN against r²SCAN+rVV10": {"on_each_member's_sign": {"agree": 3, "disagree": 0}, "on_each_pair's_order": {"agree": 3, "disagree": 0}, "mean_difference": -2.63, "mean_absolute_difference_as_percent_of_the_mean_size": 3.2, "mean_absolute_difference_in_changes_between_members_as_percent_of_their_mean_size": 5.4}, "PBEsol against r²SCAN+rVV10": {"on_each_member's_sign": {"agree": 3, "disagree": 0}, "on_each_pair's_order": {"agree": 3, "disagree": 0}, "mean_difference": -2.8, "mean_absolute_difference_as_percent_of_the_mean_size": 3.4, "mean_absolute_difference_in_changes_between_members_as_percent_of_their_mean_size": 10.8}, "LDA against r²SCAN+rVV10": {"on_each_member's_sign": {"agree": 3, "disagree": 0}, "on_each_pair's_order": {"agree": 3, "disagree": 0}, "mean_difference": -0.467, "mean_absolute_difference_as_percent_of_the_mean_size": 2.2, "mean_absolute_difference_in_changes_between_members_as_percent_of_their_mean_size": 14.2}, "HSE06 against r²SCAN+rVV10": {"on_each_member's_sign": {"agree": 3, "disagree": 0}, "on_each_pair's_order": {"agree": 3, "disagree": 0}, "mean_difference": -1.97, "mean_absolute_difference_as_percent_of_the_mean_size": 2.4, "mean_absolute_difference_in_changes_between_members_as_percent_of_their_mean_size": 3.3}}}, {"quantity": "the polarisation that reverses by the layered hexagonal structure, in μC/cm²", "methods_and_checks": ["DFT, from structures that the learned potential PET-MAD proposed. Each semilocal functional has its own relaxations, and any other method is a single point on those of r²SCAN+rVV10. The nearest checks against measurements follow, for r²SCAN+rVV10. The polarisation, against the remanent one of AlScN, AlBN, AlYN, AlGdN, GaScN and ZnMgO films: 7% off on 15 values (mark 10%); the changes are 37% off; 6 of 6 go the right way. This met our marks."], "members": [{"member": "AlN", "r²SCAN+rVV10": 138.3, "r²SCAN": 138.1, "PBEsol": 137.2, "LDA": 139.4}, {"member": "Al0.75Sc0.25N", "r²SCAN+rVV10": 118.2, "r²SCAN": 118.6, "PBEsol": 116.7, "LDA": 117.7}, {"member": "Al0.67Sc0.33N", "r²SCAN+rVV10": 109.8, "r²SCAN": 110.7, "PBEsol": 107.6, "LDA": 107.9}], "agreement": {"margin": 0.3, "all methods": {"on_each_member's_sign": {"agree": 3, "disagree": 0}, "on_each_pair's_order": {"agree": 3, "disagree": 0}}, "r²SCAN against r²SCAN+rVV10": {"on_each_member's_sign": {"agree": 3, "disagree": 0}, "on_each_pair's_order": {"agree": 3, "disagree": 0}, "mean_difference": 0.367, "mean_absolute_difference_as_percent_of_the_mean_size": 0.4, "mean_absolute_difference_in_changes_between_members_as_percent_of_their_mean_size": 3.9}, "PBEsol against r²SCAN+rVV10": {"on_each_member's_sign": {"agree": 3, "disagree": 0}, "on_each_pair's_order": {"agree": 3, "disagree": 0}, "mean_difference": -1.6, "mean_absolute_difference_as_percent_of_the_mean_size": 1.3, "mean_absolute_difference_in_changes_between_members_as_percent_of_their_mean_size": 3.9}, "LDA against r²SCAN+rVV10": {"on_each_member's_sign": {"agree": 3, "disagree": 0}, "on_each_pair's_order": {"agree": 3, "disagree": 0}, "mean_difference": -0.433, "mean_absolute_difference_as_percent_of_the_mean_size": 1.0, "mean_absolute_difference_in_changes_between_members_as_percent_of_their_mean_size": 10.5}}}]}